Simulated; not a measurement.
{"formula": "Mg6AuGa", "space_group": "I4/mmm", "property": "optical response and colour of a metal", "method": {"name": "r²SCAN", "program": "dft", "known_error": "In our tests on 21 metals, its reflectance near 633 nm missed the measured one by 4 percentage points in the median, but by 19 to 28 in copper, TiN and AuAl₂, and in an earlier test by 38 in VN."}, "notes": ["The spectrum is that of independent particles, without local fields or spin–orbit coupling. The free electrons' damping isn't calculated, but taken as 0.1 eV. The transitions between bands are smeared by 0.1 eV, and their lifetimes, which would smooth peaks and dips, are left out.", "A reflectance is a flat surface's at normal incidence, and the colour is that of its mirror reflection in daylight. They and ε are means over polarisations. The film is free-standing and has that mean ε, and the sunlight is AM1.5G. The sphere is far smaller than the wavelength, and a value for a range is a mean over photon energy.", "The lowest plasmon is taken as the first energy at which ε₁ rises through zero with an ε₂ under 2, or under 5 if that zero is sharp. The strongest peak of energy loss can lie far higher. Over 8 eV ε₁ often grazes zero, so the plasmon can be many eV wide, and another zero could have counted. Its energy hasn't been tested against measurement."], "structure": {"cell": {"a": 4.899, "c": 13.308}, "sites": [["Mg", "4e", 0, 0, 0.2468], ["Mg", "8g", 0, 0.5, 0.1123], ["Au", "2a", 0, 0, 0], ["Ga", "2b", 0, 0, 0.5]], "relaxed_in": "r²SCAN", "starting_structure": "a calculated one from the Alexandria database"}, "values": {"unscreened_plasma_energy_of_free_electrons_eV": 6.59, "least_unscreened_plasma_energy_over_polarisations_eV": 5.07, "polarisation_of_plasmon_and_onset": "across c", "lowest_plasmon_eV": 11.64, "interband_onset_eV": null, "reflectance_percent": {"450 nm": 83, "550 nm": 84, "633 nm": 85, "650 nm": 85}, "permittivity_at_633_nm": {"ε1": -30, "ε2": 16}, "interband_ε2": {"0.5 eV": 125, "0.75 eV": 76, "1 eV": 66, "1.25 eV": 45, "1.5 eV": 32, "2 eV": 14, "3 eV": 5.6, "5 eV": 1.5}, "plasmonic_quality_−ε1/ε2_at_633_nm": 1.9, "colour_CIELAB": {"L*": 93, "a*": 1, "b*": 1, "C*": 1}, "sunlight_absorbed_by_an_opaque_piece_percent": 16, "daylight_through_a_10_nm_film_percent": 20, "width_of_hyperbolic_range_eV": 0.0, "absorption_of_a_small_sphere_in_water_um2_per_um3": {"400 to 700 nm": 7.9, "700 to 1350 nm": 1.7}, "mean_interband_ε2_from_800_to_2500_nm": 63}, "ground_state": {"method": "r²SCAN", "program": "dft", "energy_above_hull_meV_per_atom": 98, "magnetic_order": "none"}, "notes_on_the_results": {"notes": ["The free electrons' plasma energy is 6.59 eV (7.2 across c and 5.1 along c). The plasmon is given for light polarised across c, where the crystal conducts best. With the transitions between bands, the lowest plasmon lies at 11.64 eV, where that polarisation's ε₁ rises through zero and ε₂, with the free electrons' part, is 0.40.", "For light polarised across c, the ε₂ of the transitions between bands is already over 1 at 0.3 eV, the lowest energy that is looked at, so no onset is given. A clear window, in which it stays under 1 just above the plasmon, is looked for only where the plasmon lies under 5 eV.", "The absorption of a small sphere of it in water has no strong, clear peak between 0.5 and 5 eV, but rises to 296 μm² per μm³ by 5 eV. The sphere's plasmon needs ε₁ near −3.5 and a small ε₂."]}, "run_times": {"this_property": ["r²SCAN single point with independent-particle optics (8 atoms, 400 k-points, 200-point k-mesh for the optics, 94 bands, k·p interpolation between the k-points): 85 s on 4 vCPUs (Intel Xeon)."]}}